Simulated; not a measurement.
{"material": "amorphous In₅₂Ga₄₈ oxide", "nominal_atomic_percent": {"Ga": 19.2, "In": 20.8, "O": 60.0}, "how_its_cells_were_made": "The learned potential PET-MAD-S 1.6 cooled 6 melts of about 100 atoms (starting temperature 3100 to 3500 K) at 68 to 78 K/ps, with its pressure corrected to DFT's, to 45% of their starting temperature, and then to 300 K in a few ps. VASP, in r²SCAN+rVV10 without spin, then relaxed each glass's atoms and volume at 0 K. Springs kept the hot anions from pairing. So fast a quench leaves more disorder than a real glass has, and the composition may really crystallise or unmix.", "cell": "Number 3 of 5. One cell's values scatter about the glass's.", "atoms_in_the_cell": {"Ga": 20, "In": 20, "O": 60}, "structure": {"method": "A learned potential's quench, last relaxed in r²SCAN+rVV10 by our DFT code.", "cubic_cell_side_angstrom": 10.776, "positions_angstrom": {"Ga": [[0.78, 0.0, 3.14], [3.7, 5.57, 4.83], [9.56, 9.58, 5.97], [3.14, 1.77, 1.62], [7.32, 10.42, 9.23], [9.07, 8.94, 2.92], [7.52, 4.23, 7.94], [5.12, 8.32, 9.55], [0.14, 6.85, 6.35], [6.7, 6.16, 3.84], [5.05, 0.22, 7.25], [7.69, 3.73, 0.16], [10.53, 5.01, 9.36], [10.36, 3.78, 6.31], [1.7, 3.15, 4.12], [5.87, 6.25, 6.94], [6.51, 9.06, 4.9], [10.71, 10.3, 9.34], [0.57, 7.26, 0.32], [0.48, 0.8, 6.04]], "In": [[7.36, 1.4, 5.87], [3.79, 0.3, 4.45], [2.86, 6.38, 8.27], [2.26, 9.45, 7.72], [5.02, 4.85, 10.04], [5.33, 1.69, 10.23], [5.85, 3.17, 3.23], [8.16, 1.32, 2.05], [4.13, 7.15, 1.96], [2.57, 9.72, 0.27], [0.08, 2.11, 0.95], [4.29, 3.28, 6.84], [1.43, 8.03, 3.44], [8.64, 7.63, 8.66], [9.31, 1.88, 8.29], [9.86, 5.42, 3.2], [5.85, 10.01, 1.63], [2.28, 2.32, 9.1], [7.59, 7.12, 0.85], [2.01, 4.68, 0.76]], "O": [[0.5, 2.37, 7.24], [6.04, 4.36, 6.76], [3.49, 2.84, 0.09], [0.45, 5.81, 1.63], [7.9, 9.97, 1.96], [6.39, 7.24, 5.35], [7.32, 1.23, 8.14], [0.13, 6.77, 4.53], [6.92, 0.48, 0.05], [4.04, 2.01, 3.2], [9.65, 6.56, 10.17], [7.22, 1.78, 3.85], [3.89, 5.46, 0.83], [6.17, 7.33, 2.49], [4.25, 1.66, 8.34], [0.04, 3.92, 4.55], [0.0, 9.18, 2.4], [5.19, 5.01, 3.87], [0.39, 10.29, 7.47], [7.55, 6.09, 7.8], [1.63, 0.68, 1.37], [9.04, 3.13, 1.24], [6.54, 10.19, 6.32], [3.58, 10.25, 6.39], [8.94, 9.71, 8.81], [2.89, 3.97, 5.29], [2.16, 7.88, 1.32], [4.22, 0.38, 0.84], [10.16, 1.17, 2.73], [8.6, 3.25, 6.68], [0.3, 9.97, 4.94], [4.07, 6.25, 6.46], [2.48, 9.88, 3.35], [5.52, 9.99, 8.79], [0.61, 8.9, 10.26], [1.74, 3.2, 2.26], [5.06, 6.57, 8.79], [3.03, 6.74, 3.66], [8.94, 3.9, 9.27], [5.37, 9.84, 3.68], [6.38, 2.71, 1.26], [4.72, 8.61, 0.58], [3.24, 8.4, 9.2], [8.35, 9.19, 4.58], [10.69, 5.26, 7.4], [7.93, 4.86, 3.67], [1.65, 1.4, 4.7], [3.31, 4.24, 8.49], [9.53, 7.95, 6.81], [1.96, 0.25, 9.37], [8.91, 7.19, 2.38], [6.41, 3.43, 9.4], [1.68, 7.54, 7.01], [1.39, 6.01, 9.82], [0.79, 3.49, 10.18], [7.04, 8.25, 9.99], [5.15, 1.64, 5.83], [6.84, 5.34, 0.33], [10.04, 1.07, 10.04], [9.32, 0.68, 6.24]]}}, "density": {"method": "The volume that VASP's r²SCAN+rVV10 gave after the learned potential's quench.", "known_error": "It was 4% from the measured density (root mean square) in 45 oxide glasses and dense films.", "g_per_cm3": 6.17}, "thermal_conductivity": {"method": "Calculated by the harmonic theory of Allen and Feldman, in r²SCAN+rVV10 without spin, by our plane-wave PAW DFT code. That relaxed the cell's atoms again at its volume, to 0.003 eV/Å, and found its force constants by perturbation theory, at 500 eV and Γ. They were interpolated to 4×4×4 wavevectors, with the long-ranged forces of the Born charges. A mode's diffusivity sums its couplings to the others by the heat flux, and we gave that sum's delta function a Gaussian's standard deviation of 1 meV, which is four spacings of the lower half of the modes. The modes have Bose–Einstein statistics, and the structure is frozen at every temperature. Anharmonicity, the long free paths of sound waves, any electrons' heat and a film's interfaces are left out.", "known_error": "It usually reads low, and it failed its check on films. For about 55 bulk oxide glasses at room temperature, it gave a median 0.8 of the measured value, and 0.65 to 1.1 for eight in ten. About a quarter of those were measured as diffusivities, which we multiplied by our own heat capacities. For 19 oxide and nitride films the median was 0.8 too, but that range was 0.5 to 1.6, and it predicted the changes between one laboratory's films no better than assuming none. In–Zn and In–Ga–Zn oxides read 0.45 to 0.75, and no oxide of Hf or Zr could be checked. Other temperatures are nearly unchecked, and the cold values can be much lower still, as Si₃N₄'s was at 100 K.", "cautions": ["Some of these results are doubtful; see the notes after them."], "at_300_k_w_per_m_k": 0.814, "along_x_y_and_z_at_300_k_w_per_m_k": [0.877, 0.815, 0.751], "by_temperature_w_per_m_k": {"100 K": 0.462, "150 K": 0.604, "200 K": 0.701, "250 K": 0.768, "300 K": 0.814, "400 K": 0.871, "500 K": 0.901, "600 K": 0.92}, "notes_on_the_results": {"cautions": ["In this cell, some interpolated modes away from Γ are imaginary, and are left out."]}}, "dielectric_response": {"method": "Perturbation theory in r²SCAN+rVV10 by our DFT code, on a shifted 2×2×2 mesh, with the ions' part from the harmonic modes at Γ. One soft mode can dominate that part in a cell.", "known_error": "These weren't themselves checked against measurements. In 356 oxide cells both constants were a median 2% above those of a method in VASP, whose static constant erred by about 25% against measured oxides. That one was 1.6 to 1.8 times too high for five of nine films with much La or Zr, and only 0.4 to 0.6 of the four highest measured constants, those of Nb₂O₅, SrTa₂O₆, LaLuO₃ and a bismuth borate.", "electronic_dielectric_constant": 4.08, "static_dielectric_constant": 14.8, "mean_born_charges_e": {"Ga": 2.98, "In": 3.27, "O": -2.08}}, "notes_on_the_results": {"remarks": ["One melt gave no relaxation. The relaxation stalled."]}, "run_times": ["r²SCAN+rVV10 relaxation, perturbation theory with a field and Allen–Feldman sums in our DFT code (100 atoms): 661 s on 16 vCPUs (AMD EPYC)."]}